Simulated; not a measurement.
{"formula": "TiZnAl6", "space_group": "P4/mmm", "property": "optical response and colour of a metal", "method": {"name": "r²SCAN", "program": "dft", "known_error": "In our tests on 21 metals, its reflectance near 633 nm missed the measured one by 4 percentage points in the median, but by 19 to 28 in copper, TiN and AuAl₂, and in an earlier test by 38 in VN."}, "notes": ["The spectrum is that of independent particles, without local fields or spin–orbit coupling. The free electrons' damping isn't calculated, but taken as 0.1 eV. The transitions between bands are smeared by 0.1 eV, and their lifetimes, which would smooth peaks and dips, are left out.", "A reflectance is a flat surface's at normal incidence, and the colour is that of its mirror reflection in daylight. They and ε are means over polarisations. The film is free-standing and has that mean ε, and the sunlight is AM1.5G. The sphere is far smaller than the wavelength, and a value for a range is a mean over photon energy.", "The lowest plasmon is taken as the first energy at which ε₁ rises through zero with an ε₂ under 2, or under 5 if that zero is sharp. The strongest peak of energy loss can lie far higher. Over 8 eV ε₁ often grazes zero, so the plasmon can be many eV wide, and another zero could have counted. Its energy hasn't been tested against measurement."], "structure": {"cell": {"a": 5.692, "c": 3.901}, "sites": [["Ti", "1a", 0, 0, 0], ["Zn", "1c", 0.5, 0.5, 0], ["Al", "2f", 0, 0.5, 0], ["Al", "4k", 0.2492, 0.2492, 0.5]], "relaxed_in": "r²SCAN", "starting_structure": "a calculated one from the Alexandria database"}, "values": {"unscreened_plasma_energy_of_free_electrons_eV": 4.72, "least_unscreened_plasma_energy_over_polarisations_eV": 4.53, "polarisation_of_plasmon_and_onset": "along c", "lowest_plasmon_eV": 16.14, "interband_onset_eV": null, "reflectance_percent": {"450 nm": 70, "550 nm": 71, "633 nm": 69, "650 nm": 69}, "permittivity_at_633_nm": {"ε1": -11, "ε2": 41}, "interband_ε2": {"0.5 eV": 122, "0.75 eV": 63, "1 eV": 61, "1.25 eV": 71, "1.5 eV": 61, "2 eV": 42, "3 eV": 25, "5 eV": 5.9}, "plasmonic_quality_−ε1/ε2_at_633_nm": 0.26, "colour_CIELAB": {"L*": 87, "a*": -1, "b*": 0, "C*": 1}, "sunlight_absorbed_by_an_opaque_piece_percent": 29, "daylight_through_a_10_nm_film_percent": 9, "width_of_hyperbolic_range_eV": 0.0, "absorption_of_a_small_sphere_in_water_um2_per_um3": {"400 to 700 nm": 7.1, "700 to 1350 nm": 2.3}, "mean_interband_ε2_from_800_to_2500_nm": 70}, "ground_state": {"method": "r²SCAN", "program": "dft", "energy_above_hull_meV_per_atom": 59, "magnetic_order": "none"}, "notes_on_the_results": {"notes": ["The free electrons' plasma energy is 4.72 eV (4.5 across c and 5.1 along c). The plasmon is given for light polarised along c, where the crystal conducts best. That polarisation's ε₁ first rises through zero at 0.92 eV, but with an ε₂ of 50 that is too damped to count as a plasmon. The lowest zero that is sharp, or has little loss, is the plasmon at 16.14 eV.", "For light polarised along c, the ε₂ of the transitions between bands is already over 1 at 0.3 eV, the lowest energy that is looked at, so no onset is given. A clear window, in which it stays under 1 just above the plasmon, is looked for only where the plasmon lies under 5 eV.", "At 633 nm, depending on the polarisation, it reflects 71% across c and 64% along c, a contrast of 7 points.", "The absorption of a small sphere of it in water has no strong, clear peak between 0.5 and 5 eV, but rises to 37 μm² per μm³ by 5 eV. The sphere's plasmon needs ε₁ near −3.5 and a small ε₂.", "From 1.36 eV to 1.51 eV, ε₁ is negative for one polarisation and positive for another, and that is the widest of several such stretches. But to count as hyperbolic it has to be larger in size than ε₂ in both, and no such range is 0.05 eV wide. Within that stretch it comes nearest at 1.44 eV, where ε is −9.7 + 69i across c and 2.0 + 50i along c."]}, "run_times": {"this_property": ["r²SCAN single point with independent-particle optics (8 atoms, 448 k-points, 112-point k-mesh for the optics, 66 bands, k·p interpolation between the k-points): 38 s on 4 vCPUs (AMD EPYC)."]}}